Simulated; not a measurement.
{"material": "ZrO2 with Sr on 6.25% of the cation sites and compensating vacancies on 3.12% of the O sites, as a (001) film at +2% biaxial strain", "wanted": "its permittivity, stiffness and piezoelectric constants", "series": ["ZrO2 with n Sr on cation sites and n anion vacancies, in a cell of 32 formula units, as a (001) film at +2% strain: the number n changes", "Fluorite oxides with 2 Sr on cation sites and 2 anion vacancies, in a cell of 32 formula units, as a (001) film at +2% strain: the host changes", "ZrO2 with 2 Sr on cation sites and 2 anion vacancies, in a cell of 32 formula units, as a (001) film: the strain changes", "ZrO2 with 2 X on cation sites and 2 anion vacancies, in a cell of 32 formula units, as a (001) film at +2% strain: the element X changes"], "method": "Plane-wave PAW DFT in our DFT code, at 0 K, in a neutral periodic cell of 32 formula units, Zr30Sr2O62, with a smooth cutoff centred at 570 eV (510 in HSE06). Structures were searched with the learned potential PET-MAD, and relaxed on the forces of r²SCAN+rVV10. The cations are in one fixed quasi-random arrangement. Vacancies and guest anions are on the lowest sites that a search of each stress-free phase found. The search for the tetragonal phase leans against forms in which Hf and Zr lose their eighth bond, so such a form can lie lower. The film is a bulk cell with no surfaces, whose plane is held at this strain from the same composition's stress-free polar phase (positive is tensile). It can stretch and shear out of that plane. The other phases are clamped to that plane, each in the lowest of the orientations that fit it best. One that wasn't found may last in an orientation that fits less well. Values in r²SCAN, PBEsol and LDA are each relaxed again in that functional, on its own lattice. Gaps are between the last filled and the first empty level on four k-points that include Γ, after a search for lower electronic states, and HSE06's are on the r²SCAN+rVV10 structures. Optical permittivities and Born charges are by perturbation theory, on k-points that our DFT code refines. The ions' harmonic response, the stiffness and the Berry phases are by finite differences on the k-point (¼, ¼, ¼).", "definitions": "Permittivities are relative and at fixed strain, stiffnesses are at fixed field, and piezoelectric constants are the proper ones. All are those of one domain, with no part from moving walls, hopping defects or a change of phase. Axes 1, 2 and 3 are x, y and z, which lie along or near each cell's a, b and c. In the polar phase a is the long axis, and c points along the polarisation as counted from the fluorite structure. The tetragonal phase has a cell like the fluorite's, and its fourfold axis is that of its largest shift, which is usually a. d33f is along the normal of the film, with the plane across it clamped. A mean is a third of the trace. Stiffnesses are the slopes of the stress in the strained state, and C13 is that of σ3. The effective polar frequency is that at which one vibration with all the Born charges' strength would give the ions' part of the permittivity. The shifts are means along axis 3, for a field or a strain along it, and linearity is tested only there. Coordinations are Hoppe's effective ones.", "known_errors": ["Mean errors of r²SCAN+rVV10 against measurements at room temperature, with marks that were set beforehand: monoclinic and polar fluorites' static permittivity, 17% on 4 values (mark 25%); bulk yttria-stabilised zirconia's static permittivity, 21% on 4 values (mark 20%) and 44% on 1 change with doping, which misses; doped tetragonal and cubic films' static permittivity, 41% on 6 values (mark 25%), which misses; yttria-stabilised zirconia's optical permittivity, 9% on 1 value (mark 10%).", "For HfO2 and its alloys alone, the sizes were off by these amounts: static permittivity −31 to +145% (8 values).", "For ZrO2 and its alloys alone, the sizes were off by these amounts: static permittivity −11 to +27% (6 values); optical permittivity +9% (1 value).", "Laboratories differ by up to about half on these permittivities. Stiffnesses, piezoelectric constants, strained films and uncompensated vacancies weren't checked against measurements.", "Against denser k-meshes, in one or two doped cells, the semilocal permittivities, stiffnesses and e33 moved by 0.2% at most, and the shears' e by under 2%, but the one k-point splits tetragonal HfO2's two equal principal values by up to 6%.", "In 16 polar cells VASP, along our DFT code's patterns of shifts, differed on average by 2.9% in the ions' part of ε33, 3.7% in e33 and 0.6% in C33.", "In 3 doped hafnias, the standard deviation between two or three quasi-random arrangements was 0 to 2% in the monoclinic phase's mean static permittivity, 1 to 5% in the polar one's, 18 to 39% in the tetragonal one's and 7 to 43% in e33.", "In 5 doped zirconias, the standard deviation between two or three quasi-random arrangements was 0 to 1% in the monoclinic phase's mean static permittivity, 1 to 10% in the polar one's, 2 to 7% in the tetragonal one's and 3 to 32% in e33."], "doubts": ["Some of these results are doubtful; see the notes after them."], "phases": {"polar orthorhombic (Pca2₁)": {"mean_static_permittivity": {"r²SCAN+rVV10": 28.3, "r²SCAN": 29.8, "PBEsol": 29.8, "LDA": 27.1}, "static_permittivity_normal_to_the_film": {"r²SCAN+rVV10": 30.9, "r²SCAN": 32.4, "PBEsol": 31.8, "LDA": 29.2}, "static_permittivity_11_22_33": {"r²SCAN+rVV10": [24.0, 29.9, 30.9], "r²SCAN": [25.2, 31.9, 32.4], "PBEsol": [25.4, 32.1, 31.8], "LDA": [23.4, 28.8, 29.2]}, "mean_optical_permittivity": {"r²SCAN+rVV10": 4.91, "r²SCAN": 4.87, "PBEsol": 5.35, "LDA": 5.35}, "e33_C_per_m2": {"r²SCAN+rVV10": -2.1, "r²SCAN": -2.0, "PBEsol": -2.0, "LDA": -2.14}, "e31_C_per_m2": {"r²SCAN+rVV10": -2.51, "r²SCAN": -2.94, "PBEsol": -2.42, "LDA": -1.73}, "e32_C_per_m2": {"r²SCAN+rVV10": -2.4, "r²SCAN": -2.54, "PBEsol": -2.28, "LDA": -2.04}, "e15_C_per_m2": {"r²SCAN+rVV10": -0.67, "r²SCAN": -0.89, "PBEsol": -0.67, "LDA": -0.42}, "e24_C_per_m2": {"r²SCAN+rVV10": 0.39, "r²SCAN": 0.28, "PBEsol": 0.41, "LDA": 0.49}, "d33f_pm_per_V": {"r²SCAN+rVV10": -6.81, "r²SCAN": -6.6, "PBEsol": -6.69, "LDA": -6.87}, "C11_C22_C33_GPa": {"r²SCAN+rVV10": [236, 313, 312], "r²SCAN": [193, 305, 311], "PBEsol": [230, 304, 302], "LDA": [286, 328, 313]}, "C23_C13_C12_GPa": {"r²SCAN+rVV10": [95, 73, 70], "r²SCAN": [91, 60, 52], "PBEsol": [95, 74, 70], "LDA": [104, 96, 98]}, "C44_C55_C66_GPa": {"r²SCAN+rVV10": [75, 55, 78], "r²SCAN": [71, 43, 68], "PBEsol": [70, 51, 74], "LDA": [77, 65, 87]}, "gap_eV": {"r²SCAN+rVV10": 3.85, "r²SCAN": 3.91, "PBEsol": 3.43, "LDA": 3.38, "HSE06": 4.95}, "lattice_constants_A": {"r²SCAN+rVV10": [5.399, 5.168, 5.073], "r²SCAN": [5.416, 5.18, 5.092], "PBEsol": [5.384, 5.158, 5.06], "LDA": [5.338, 5.122, 5.013]}, "what_explains_them_in_r²SCAN+rVV10": {"volume_per_cation_site_A3": 35.39, "density_g_per_cm3": 5.724, "by_element": {"Sr": {"coordination": 6.3, "bond_A": 2.473, "bader_charge_e": 1.6, "mean_born_charge_e": 2.62, "shift_against_O_pm_per_MV_per_cm": 0.94, "shift_against_O_pm_per_percent_of_strain": -2.47}, "Zr": {"coordination": 6.3, "bond_A": 2.148, "bader_charge_e": 2.68, "mean_born_charge_e": 5.31, "shift_against_O_pm_per_MV_per_cm": 1.19, "shift_against_O_pm_per_percent_of_strain": -1.45}, "O": {"coordination": 3.2, "bond_A": 2.152, "bader_charge_e": -1.35, "mean_born_charge_e": -2.66}}, "mean_stress_in_the_plane_GPa": 7.1, "anions'_mean_polar_shift_A": 0.25, "vacancies'_and_guest_anions'_sites": [{"what": "anion vacancy", "bonded_sites": ["Sr", "Zr", "Zr"], "nearest_dopant_A": 2.1, "nearest_vacancy_A": 7.1}, {"what": "anion vacancy", "bonded_sites": ["Sr", "Zr", "Zr"], "nearest_dopant_A": 2.1, "nearest_vacancy_A": 7.1}], "effective_polar_frequency_per_cm": 272, "ions'_part_of_the_permittivity_33": {"linear": 26.0, "between fields of ±1 MV/cm": 26.1}, "with_the_ions_clamped": {"e33_C_per_m2": 0.51, "C33_GPa": 382}, "ions'_part_of_e33_C_per_m2": {"linear": -2.61, "between strains of ±0.5%": -2.62}}}, "tetragonal (P4₂/nmc)": {"not_found": "It relaxed to a structure nearer to the monoclinic phase. It ended 0.34 Å rms from the pure monoclinic phase, with 6 atoms over 0.7 Å from its sites, and 41% of the way to the tetragonal phase."}, "monoclinic (P2₁/c)": {"orientation": "It has its long axis (when stress-free) in the film's plane and its twofold axis in the film's plane.", "mean_static_permittivity": {"r²SCAN+rVV10": 20.6, "r²SCAN": 21.0, "PBEsol": 21.2, "LDA": 19.9}, "static_permittivity_normal_to_the_film": {"r²SCAN+rVV10": 23.3, "r²SCAN": 23.7, "PBEsol": 23.9, "LDA": 22.4}, "static_permittivity's_principal_values": {"r²SCAN+rVV10": [17.9, 20.5, 23.4], "r²SCAN": [18.2, 21.1, 23.7], "PBEsol": [18.5, 21.2, 24.0], "LDA": [17.5, 19.8, 22.5]}, "mean_optical_permittivity": {"r²SCAN+rVV10": 4.74, "r²SCAN": 4.71, "PBEsol": 5.14, "LDA": 5.14}, "gap_eV": {"r²SCAN+rVV10": 3.85, "r²SCAN": 3.9, "PBEsol": 3.42, "LDA": 3.37, "HSE06": 4.94}, "lattice_constants_A": {"r²SCAN+rVV10": [5.399, 5.168, 5.172], "r²SCAN": [5.416, 5.18, 5.188], "PBEsol": [5.384, 5.158, 5.17], "LDA": [5.338, 5.122, 5.131]}, "what_explains_them_in_r²SCAN+rVV10": {"angles_deg": [89.7, 98.5, 90.0], "volume_per_cation_site_A3": 35.69, "density_g_per_cm3": 5.676, "by_element": {"Sr": {"coordination": 5.7, "bond_A": 2.398, "bader_charge_e": 1.59, "mean_born_charge_e": 2.66, "shift_against_O_pm_per_MV_per_cm": 1.21}, "Zr": {"coordination": 6.4, "bond_A": 2.135, "bader_charge_e": 2.67, "mean_born_charge_e": 5.24, "shift_against_O_pm_per_MV_per_cm": 0.74}, "O": {"coordination": 3.3, "bond_A": 2.142, "bader_charge_e": -1.35, "mean_born_charge_e": -2.62}}, "mean_stress_in_the_plane_GPa": 0.2, "vacancies'_and_guest_anions'_sites": [{"what": "anion vacancy", "bonded_sites": ["Sr", "Zr", "Zr"], "nearest_dopant_A": 2.0, "nearest_vacancy_A": 4.8}, {"what": "anion vacancy", "bonded_sites": ["Sr", "Zr", "Zr"], "nearest_dopant_A": 2.1, "nearest_vacancy_A": 4.8}], "effective_polar_frequency_per_cm": 326, "ions'_part_of_the_permittivity_33": {"linear": 18.5, "between fields of ±1 MV/cm": 18.5}}}}, "changes": {"from": "ZrO2 with Sr on 6.25% of the cation sites and compensating vacancies on 3.12% of the O sites, as a (001) film at 0% biaxial strain", "the polar phase's static permittivity normal to the film": {"r²SCAN+rVV10": 2.1, "r²SCAN": 2.7, "PBEsol": 2.2, "LDA": 0.9, "methods_agree_on_the_sign": "yes"}, "the polar phase's e33, in C/m²": {"r²SCAN+rVV10": -0.51, "r²SCAN": -0.62, "PBEsol": -0.55, "LDA": -0.41, "methods_agree_on_the_sign": "yes"}, "the polar phase's d33 with its plane clamped, in pm/V": {"r²SCAN+rVV10": -2.09, "r²SCAN": -2.5, "PBEsol": -2.27, "LDA": -1.81, "methods_agree_on_the_sign": "yes"}}, "r²SCAN+rVV10_structure_of_the_polar_phase": {"cell_A": [[10.799, 0.0, 0.0], [0.0, 10.336, 0.0], [0.005, 0.008, 10.147]], "fractional_positions": {"Sr": "0.9988 0.0064 0.0003; 0.7512 0.5054 0.7545", "Zr": "0.9843 0.9909 0.5005; 0.0175 0.7551 0.7505; 0.0196 0.7520 0.2472; 0.9871 0.4856 0.9953; 0.9796 0.4967 0.5036; 0.0089 0.2595 0.7463; 0.0082 0.2704 0.2700; 0.7684 0.9875 0.7452; 0.7658 0.9974 0.2538; 0.7453 0.7679 0.0205; 0.7361 0.7610 0.4952; 0.7653 0.4925 0.2470; 0.7322 0.2524 0.9964; 0.7308 0.2561 0.5024; 0.4879 0.9864 0.9965; 0.4822 0.9926 0.4969; 0.5001 0.7631 0.7387; 0.5148 0.7546 0.2495; 0.4917 0.4913 0.0041; 0.4871 0.4870 0.5029; 0.5125 0.2527 0.7482; 0.5155 0.2554 0.2503; 0.2568 0.9898 0.7549; 0.2638 0.9892 0.2520; 0.2393 0.7520 0.9990; 0.2327 0.7562 0.4991; 0.2627 0.4889 0.7430; 0.2670 0.4894 0.2493; 0.2528 0.2616 0.9897; 0.2339 0.2529 0.4983", "O": "0.8514 0.8425 0.8684; 0.8899 0.8555 0.6238; 0.8612 0.8643 0.3778; 0.8813 0.8449 0.1346; 0.9488 0.5925 0.8283; 0.8279 0.6034 0.5534; 0.9346 0.5881 0.3148; 0.8137 0.5853 0.0583; 0.8747 0.3361 0.8849; 0.8873 0.3551 0.6204; 0.8599 0.3589 0.3773; 0.8940 0.3604 0.1324; 0.9248 0.0895 0.7897; 0.8108 0.0848 0.5586; 0.9359 0.0936 0.3150; 0.8092 0.1000 0.0840; 0.6085 0.8597 0.8792; 0.6331 0.8857 0.6270; 0.6069 0.8881 0.3763; 0.6379 0.8969 0.1288; 0.5800 0.6467 0.5869; 0.6845 0.6597 0.3179; 0.5761 0.6538 0.0761; 0.6021 0.3720 0.8829; 0.6233 0.3765 0.6193; 0.6130 0.3930 0.3723; 0.6414 0.3857 0.1259; 0.6718 0.1386 0.8302; 0.5662 0.1465 0.5776; 0.6765 0.1564 0.3274; 0.5570 0.1512 0.0781; 0.3620 0.8592 0.8726; 0.3807 0.8621 0.6216; 0.3602 0.8553 0.3731; 0.3946 0.8589 0.1221; 0.4627 0.5944 0.8288; 0.3290 0.5988 0.5795; 0.4331 0.5901 0.3242; 0.3230 0.5872 0.0752; 0.3644 0.3653 0.8696; 0.3838 0.3555 0.6223; 0.3611 0.3579 0.3731; 0.3917 0.3565 0.1230; 0.4192 0.0965 0.8323; 0.3140 0.0944 0.5798; 0.4267 0.0940 0.3274; 0.2992 0.0896 0.0756; 0.1229 0.8738 0.8692; 0.1362 0.8931 0.6217; 0.1097 0.8862 0.3757; 0.1496 0.8731 0.1325; 0.1966 0.6500 0.8241; 0.0764 0.6525 0.5778; 0.1853 0.6504 0.3282; 0.0768 0.6408 0.0793; 0.1200 0.3887 0.8758; 0.1385 0.3878 0.6257; 0.1128 0.3961 0.3780; 0.1387 0.3526 0.1262; 0.1652 0.1455 0.8441; 0.0664 0.1593 0.5657; 0.1762 0.1534 0.3208"}}, "notes_on_the_results": {"doubts": ["In r²SCAN+rVV10 the monoclinic cell lies 25% of the way from the pure phase to the tetragonal phase, so its permittivity can be far from an undistorted one's."]}, "run_times": ["one phase's search with PET-MAD, and its r²SCAN+rVV10 relaxations in our DFT code, 3 runs (94 atoms): 1,149 to 1,624 s each on 4 vCPUs (AMD EPYC).", "one phase's search with PET-MAD, and its r²SCAN+rVV10 relaxations in our DFT code, 3 runs (94 atoms): 1,723 to 2,992 s each on 8 vCPUs (AMD EPYC).", "one phase's r²SCAN+rVV10 relaxations in our DFT code as a clamped film, with starts and steps from PET-MAD, 3 runs (94 atoms): 108 to 219 s each on 8 vCPUs (AMD EPYC).", "r²SCAN+rVV10 relaxations and responses to fields and strains, for 2 phases, in our DFT code (94 atoms): 2,025 s on 16 vCPUs (Intel Xeon).", "the phases relaxed again in r²SCAN, in our DFT code, with steps from PET-MAD (94 atoms): 172 s on 8 vCPUs (AMD EPYC).", "r²SCAN relaxations and responses to fields and strains, for 2 phases, in our DFT code (94 atoms): 972 s on 16 vCPUs (AMD EPYC).", "the phases relaxed again in PBEsol, in our DFT code, with steps from PET-MAD (94 atoms): 128 s on 8 vCPUs (Intel Xeon).", "PBEsol relaxations and responses to fields and strains, for 2 phases, in our DFT code (94 atoms): 794 s on 16 vCPUs (Intel Xeon).", "the phases relaxed again in LDA, in our DFT code, with steps from PET-MAD (94 atoms): 585 s on 8 vCPUs (Intel Xeon).", "LDA relaxations and responses to fields and strains, for 2 phases, in our DFT code (94 atoms): 621 s on 16 vCPUs (AMD EPYC).", "HSE06 single points in our DFT code, with a search for lower electronic states (94 atoms): 18 s on one H100."]}